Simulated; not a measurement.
{"material": "amorphous Sb₅₅P₈Se₂₅S₁₂", "family": "selector and phase-change alloys", "design": {"base": "Sb", "second": "P", "second_percent": 8, "third": "Se", "third_percent": 25, "fourth": "S", "fourth_percent": 12}, "nominal_atomic_percent": {"P": 8.0, "S": 12.0, "Sb": 55.0, "Se": 25.0}, "method": "One cell of this glass, which learned potentials quenched from the melt and DFT then relaxed. One cell's values scatter about the glass's. The melts were cooled under a load, which was chosen to bring six trial glasses near their measured densities. So fast a quench leaves more disorder than a real glass has, and the composition may really crystallise or unmix. VASP then calculated the cells in r²SCAN+rVV10 at one k-point, without spin. A cell counts as relaxed if no force is over 0.15 eV/Å. A learned potential proposes how the ions follow a strain or a field, and directions in which it slides are pinned. That can leave one cell's modulus a fifth too high. The moduli are Voigt's averages, an upper bound. Neighbours are counted within 0.4 Å of the sum of their covalent radii but not across four-membered rings, and their means are over the atoms. The mean bond length averages each kind of bond's median. The formation energy is from the elements' crystals and molecules, whose runs had their own cutoff and k-meshes, with no correction. The electrons' responses are plain r²SCAN's. The spectrum is of independent electrons on a finer mesh, with the empty bands raised by HSE06's shift. Tauc's line is fitted where α is 100,000 to 400,000 per cm. The index is at 1550 nm, from that spectrum alone. The index leaves out the defects' absorption, below the Tauc gap or under 0.25 eV in r²SCAN. A nearly gapless cell's index can be a fifth from the others'.", "check_against_measurements": {"summary": "Against measurements on chalcogenide films and glasses, this method's mean error, and its root-mean-square error in a change, were: density 3% low and 4% (32 cases, and 1 with no value); Young's modulus 14% low and 20% (32 cases); index 7% high and 11% (18 cases); dielectric constant κ 4% high and 24% (8 cases, and 2 with no value); Tauc gap 22% low and 29% (27 cases). Over amorphous materials of all sorts, they were 1% high and 2% for 50 bond lengths, and 1% high and 13% for 53 coordination numbers. Between like materials the Tauc gap did no better than predicting no change. There were too few cases to judge dielectric constant κ. No formation energy or thermal conductivity was compared.", "properties": {"density": {"bar": "met", "least_change_taken_as_resolved": "10%"}, "Young's modulus": {"bar": "missed, with an error in a change of 20%, against a bar of 13% and 44% for predicting no change", "least_change_taken_as_resolved": "22%"}, "refractive index": {"bar": "missed, with an error in a change of 11%, against a bar of 3.5% and 22% for predicting no change", "least_change_taken_as_resolved": "13%"}, "mean bond length": {"bar": "missed, with an error in a change of 2.7% among films, against a bar of 2% and 22% for predicting no change", "least_change_taken_as_resolved": "4%"}, "mean coordination number": {"bar": "missed, with an error in a change of 13% (15% among films), against a bar of 10% and 69% for predicting no change", "least_change_taken_as_resolved": "17%"}}, "failed": {"Tauc gap, between like materials": "an error in a change of 29%, against a bar of 9% and 24% for predicting no change"}}, "atoms_in_the_cell": {"P": 8, "S": 12, "Sb": 54, "Se": 25}, "density_g_per_cm3": 5.314, "youngs_modulus_gpa": 27.157, "mean_coordination": 2.828, "mean_bond_length_angstrom": 2.684, "formation_energy_ev_per_atom": -0.042, "bulk_modulus_gpa": 23.488, "shear_modulus_gpa": 10.387, "failures": [], "structure_from_the_learned_potential": {"cubic_cell_side_angstrom": 14.012, "positions_angstrom": {"P": [[4.985, 4.355, 0.359], [8.126, 9.507, 5.692], [5.505, 8.801, 2.734], [8.785, 9.203, 3.549], [6.974, 10.43, 2.993], [6.378, 10.812, 5.115], [6.328, 7.673, 5.857], [4.902, 9.069, 4.882]], "S": [[6.194, 6.626, 11.844], [7.547, 0.521, 8.844], [9.692, 5.488, 10.847], [4.987, 5.401, 2.095], [3.781, 10.033, 7.864], [5.157, 12.107, 0.066], [8.759, 13.065, 3.931], [10.128, 3.69, 0.869], [5.31, 13.594, 3.056], [3.241, 6.389, 7.343], [4.66, 1.773, 12.173], [6.25, 4.175, 9.613]], "Sb": [[2.422, 5.111, 3.439], [4.305, 9.572, 11.291], [7.206, 10.496, 9.042], [11.023, 9.204, 0.953], [1.311, 1.42, 4.591], [13.821, 4.869, 9.889], [12.548, 12.576, 5.412], [9.773, 11.741, 5.975], [9.379, 1.671, 2.107], [9.386, 11.784, 11.662], [6.441, 3.558, 7.207], [12.399, 2.352, 12.865], [9.917, 7.949, 7.495], [3.502, 10.116, 1.496], [4.792, 5.479, 5.668], [6.038, 11.849, 11.664], [11.903, 0.523, 9.262], [8.078, 1.77, 10.929], [1.929, 11.176, 10.948], [7.606, 6.231, 9.567], [13.266, 12.72, 13.404], [7.605, 6.884, 3.016], [7.741, 2.837, 4.213], [2.034, 2.561, 7.559], [13.698, 6.313, 6.455], [10.962, 3.982, 7.328], [1.533, 7.213, 10.234], [7.241, 4.722, 13.05], [1.271, 10.244, 6.368], [9.802, 1.731, 5.947], [13.29, 12.049, 8.504], [0.983, 6.531, 0.875], [2.343, 2.625, 12.162], [5.1, 12.152, 7.916], [12.205, 11.13, 11.248], [7.055, 12.776, 1.467], [7.356, 8.727, 12.973], [2.061, 7.616, 5.368], [11.477, 7.623, 4.997], [1.683, 13.775, 8.005], [0.701, 0.053, 2.096], [6.782, 0.168, 4.947], [4.688, 1.743, 0.624], [11.952, 8.458, 12.24], [3.677, 13.35, 10.097], [11.957, 4.369, 2.578], [10.491, 3.214, 10.116], [9.24, 12.677, 8.648], [3.311, 13.52, 5.609], [11.754, 6.989, 9.614], [0.756, 8.515, 12.706], [11.979, 13.259, 2.614], [5.492, 8.204, 8.278], [8.879, 6.687, 0.43]], "Se": [[7.218, 1.444, 0.271], [2.616, 3.777, 9.854], [13.551, 4.69, 12.493], [12.952, 1.969, 7.398], [1.584, 8.56, 2.49], [0.104, 4.404, 4.664], [9.896, 0.325, 12.253], [3.323, 2.667, 3.547], [4.011, 8.421, 13.616], [4.547, 1.734, 7.45], [12.604, 6.896, 1.838], [11.016, 10.395, 8.151], [13.858, 8.58, 8.796], [8.964, 8.916, 10.949], [13.014, 10.927, 1.415], [11.548, 1.818, 3.997], [10.123, 5.392, 4.181], [2.327, 11.456, 4.317], [8.611, 5.497, 7.092], [0.187, 2.351, 0.936], [13.832, 0.896, 11.133], [1.836, 12.327, 13.297], [13.073, 10.103, 4.896], [9.191, 10.969, 0.173], [3.231, 4.985, 13.079]]}}, "structure_relaxed_by_dft": {"cubic_cell_side_angstrom": 14.209, "positions_angstrom": {"P": [[4.972, 4.457, 0.353], [8.356, 9.773, 5.658], [5.601, 8.835, 2.665], [8.934, 9.382, 3.537], [7.048, 10.471, 2.969], [6.5, 10.859, 5.112], [6.45, 7.645, 5.856], [5.076, 9.06, 4.842]], "S": [[6.424, 6.768, 12.154], [7.453, 0.432, 9.318], [9.818, 5.479, 11.027], [4.711, 5.596, 1.988], [3.829, 10.088, 7.937], [5.123, 12.343, 0.199], [8.862, 13.213, 3.885], [10.331, 3.633, 0.946], [5.436, 13.671, 3.141], [3.335, 6.528, 7.4], [4.737, 1.714, 12.336], [6.308, 4.405, 9.773]], "Sb": [[2.268, 5.074, 3.407], [4.593, 9.849, 11.539], [7.099, 10.788, 9.273], [11.517, 9.478, 1.237], [1.206, 1.448, 4.531], [13.877, 5.136, 9.872], [12.626, 12.605, 5.374], [9.795, 12.024, 6.135], [9.572, 1.644, 2.241], [9.231, 11.931, 12.013], [6.506, 3.693, 7.414], [12.559, 2.483, 12.926], [10.158, 7.997, 7.539], [3.532, 10.156, 1.577], [4.9, 5.547, 5.72], [6.006, 12.28, 12.064], [12.116, 0.486, 9.436], [8.228, 1.841, 11.194], [2.12, 11.312, 10.969], [7.819, 6.366, 9.783], [13.529, 12.947, 13.482], [8.03, 6.911, 3.123], [7.865, 2.791, 4.304], [2.19, 2.605, 7.643], [13.847, 6.461, 6.442], [11.142, 3.944, 7.392], [1.469, 7.368, 10.376], [7.36, 4.831, 13.379], [1.334, 10.347, 6.436], [9.846, 1.71, 6.134], [13.354, 11.992, 8.917], [1.192, 6.557, 0.664], [2.473, 2.711, 12.209], [5.077, 12.265, 7.852], [12.157, 11.237, 11.586], [7.17, 12.89, 1.514], [7.554, 8.771, 13.418], [2.106, 7.671, 5.454], [11.653, 7.799, 4.983], [1.614, 13.975, 8.017], [0.628, 0.289, 1.955], [6.931, 0.095, 4.984], [4.728, 1.798, 0.589], [12.06, 8.541, 12.706], [3.692, 13.578, 10.011], [12.228, 4.305, 2.564], [10.609, 3.246, 10.178], [9.173, 12.797, 9.109], [3.264, 13.784, 5.612], [11.906, 7.346, 9.806], [0.703, 8.659, 12.863], [12.225, 13.436, 2.628], [5.656, 8.377, 8.217], [9.167, 6.707, 0.489]], "Se": [[7.262, 1.465, 0.454], [2.618, 3.863, 9.903], [13.68, 4.825, 12.472], [13.12, 1.909, 7.532], [1.626, 8.517, 2.426], [0.025, 4.396, 4.87], [9.98, 0.352, 12.424], [3.317, 2.714, 3.718], [3.97, 8.613, 13.74], [4.679, 1.802, 7.636], [12.887, 6.581, 1.426], [11.096, 10.58, 8.209], [14.007, 8.784, 8.904], [8.947, 9.178, 11.27], [13.455, 11.278, 1.447], [11.614, 1.729, 4.184], [10.262, 5.588, 4.159], [2.468, 11.587, 4.441], [8.829, 5.593, 7.293], [0.091, 2.631, 0.886], [13.993, 0.917, 11.25], [1.877, 12.568, 13.258], [13.356, 10.181, 4.911], [9.521, 10.968, 0.504], [3.488, 5.057, 12.935]]}}, "run_times": ["melt and quench on a learned NEP in LAMMPS, and an anneal on PET-MAD-S 1.6, 6 runs (99 to 101 atoms): 752 to 999 s each on 4 vCPUs (AMD EPYC, Intel Xeon).", "r²SCAN+rVV10 relaxation in VASP, 6 runs (99 to 101 atoms): 615 to 1,136 s each on 16 vCPUs (AMD EPYC, Intel Xeon).", "r²SCAN response to a field in VASP (99 atoms): 2,426 s on 16 vCPUs (AMD EPYC).", "r²SCAN+rVV10 force constants in VASP (99 atoms): 606 s on 16 vCPUs (Intel Xeon).", "r²SCAN+rVV10 elastic constants in VASP, 6 runs (99 to 101 atoms): 770 to 1,644 s each on 16 vCPUs (AMD EPYC, Intel Xeon).", "HSE06 levels in VASP, 4 runs (99 to 101 atoms): 191 to 368 s each on 16 vCPUs (AMD EPYC, Intel Xeon).", "r²SCAN optical spectrum in VASP, 4 runs (99 to 101 atoms): 377 to 785 s each on 16 vCPUs (AMD EPYC, Intel Xeon).", "r²SCAN response to a field in VASP, with no result, 3 runs: 81 to 10,526 s each on 16 vCPUs (AMD EPYC)."]}